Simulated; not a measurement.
{"formula": "Li3FeN2", "space_group": "Ibam", "property": "band gap", "method": {"name": "HSE06, without phonons or spin–orbit coupling", "program": "dft", "known_error": "In our tests on 44 magnetic insulators of 3d metals, HSE06 missed the measured gap, mostly an edge of absorption, by 0.7 eV on average, and was usually too wide."}, "notes": ["Whether the gap is direct is judged in the zone of the magnetic cell, which is twice as large as the crystal's primitive cell and folds its bands.", "HSE06 can open a false gap in a magnetic chalcogenide, pnictide or intermetallic compound of V, Cr, Fe, Co or Ni that is really a metal, or make a real gap far too wide: in one of our tests three times the measured one.", "Excitations within a partly filled d shell can absorb light far below this gap.", "The remaining notes are on the crystal's structure and ground state.", "r²SCAN can choose the wrong magnetic order, or give one to a crystal that really has none."], "structure": {"cell": {"a": 4.828, "b": 9.579, "c": 4.758}, "sites": [["Li", "4a", 0, 0, 0.25], ["Li", "8g", 0, 0.2409, 0.25], ["Fe", "4b", 0.5, 0, 0.25], ["N", "8j", 0.2253, 0.3851, 0]], "relaxed_in": "r²SCAN", "starting_structure": "a calculated one from the Materials Project"}, "values": {"band_gap_eV": 3.12, "gap_type": "indirect", "least_direct_gap_eV": 3.4}, "ground_state": {"method": "r²SCAN", "program": "dft", "energy_above_hull_meV_per_atom": 0, "band_gap_eV": 1.74, "magnetic_order": "antiferromagnetic"}, "notes_on_the_results": {"notes": ["The remaining notes are on the crystal's structure and ground state.", "The crystal's relaxation began in space group C2/m with 12 atoms in the primitive cell, and ended within 0.03 Å of the higher symmetry of space group Ibam."]}, "run_times": {"this_property": ["HSE06 single point with band energies (24 atoms, 30 k-points, bands at 11 k-points, spin-polarised): 38 s on 16 vCPUs (AMD EPYC)."]}}